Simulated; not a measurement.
{"formula": "TaV3C2", "space_group": "Imma", "property": "plasma frequency and Fermi velocity", "method": {"name": "r²SCAN", "program": "The DFT code and BoltzTraP2 26.3.1", "known_error": "In our tests on 28 metals, its plasma frequencies missed the measured ones by 13% in the median and were mostly too high, most of all in the magnets Fe and FeSn, at 1.7 and 2.6 times the measured."}, "notes": ["BoltzTraP2 interpolated the bands from 244 irreducible k-points. The sums over the Fermi surface are at 300 K, without spin–orbit coupling. The plasma frequency is Drude's, unscreened. All electrons are taken to have one mean free path λ, which isn't calculated. Correlations that make electrons heavier are left out."], "structure": {"cell": {"a": 6.057, "b": 6.674, "c": 7.007}, "sites": [["Ta", "4e", 0, 0.25, 0.038], ["V", "4e", 0, 0.25, 0.4488], ["V", "8g", 0.25, 0.5492, 0.25], ["C", "4c", 0.25, 0.25, 0.25], ["C", "4e", 0, 0.25, 0.732]], "relaxed_in": "r²SCAN", "starting_structure": "a calculated one from the Alexandria database"}, "values": {"plasma_frequency_eV": 3.83, "rms_fermi_velocity_1e5_m_per_s": 3.22, "resistivity_times_mean_free_path_1e-16_ohm_m2": 11.3, "lowest_plasma_frequency_eV": 3.61, "highest_plasma_frequency_eV": 3.99, "resistivity_times_mean_free_path_along_best_axis_1e-16_ohm_m2": 10.6, "resistivity_times_mean_free_path_along_worst_axis_1e-16_ohm_m2": 12.6}, "ground_state": {"method": "r²SCAN", "program": "dft", "energy_above_hull_meV_per_atom": 106, "magnetic_order": "none"}, "notes_on_the_results": {"notes": ["The plasma frequency is 3.99 eV along b, 3.89 along a and 3.61 along c, with a root mean square of 3.83. On their own k-mesh, these sums have 0.64 states per eV and atom at the Fermi level.", "The resistivity times λ is 10.6 × 10⁻¹⁶ Ω m² along b, 10.9 along a and 12.6 along c, with a harmonic mean of 11.3."]}, "run_times": {"this_property": ["r²SCAN single point with band energies, 3 runs (12 atoms, 7×7×7 k-mesh): from 10 s (bands at 89 k-points) to 17 s (bands at 320 k-points) on 16 vCPUs (AMD EPYC), summing to 39 s.", "BoltzTraP2, band interpolation and Boltzmann transport, 2 runs (12 atoms, 8 bands): 4 s (89 irreducible k-points) and 4 s (244 irreducible k-points) on 4 vCPUs (AMD EPYC).", "Together these used 11 vCPU-minutes."]}}